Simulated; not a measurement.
{"formula": "Ni2TaAl", "space_group": "P6_3/mmc", "property": "magnetic moments under pressure", "method": {"name": "r²SCAN, from cells of slightly less and more volume with the shape and atoms relaxed, at 0 K", "program": "dft", "known_error": "In our tests of r²SCAN on three strongly magnetic metals, the net moment's fall with pressure was within 12% of the measured one in two of them, but three times too small in YFe₂, and in 29 crystals whose d ln m/d ln V was 1 or more, another meta-GGA found no magnetic order in half, and typically differed by a factor of two in the rest."}, "notes": ["The values leave out spin–orbit coupling."], "caution": "The crystal's structure or ground state is in some doubt; see the notes after the results.", "values": {"log_moment_slope_with_log_volume": 1.12, "hydrostatic_bulk_modulus_GPa": 207}, "structure": {"cell": {"a": 4.007, "c": 7.651}, "sites": [["Ni", "4f", "1/3", "2/3", 0.5861], ["Ta", "2c", "1/3", "2/3", 0.25], ["Al", "2a", 0, 0, 0]], "relaxed_in": "r²SCAN", "starting_structure": "a calculated one from the Alexandria database"}, "ground_state": {"method": "r²SCAN", "program": "dft", "energy_above_hull_meV_per_atom": 0, "magnetic_order": "ferromagnetic", "kind_of_order_is_decided_in_this_method": false}, "notes_on_the_results": {"notes": ["With 2% less and more volume (steps of 0.02 in ln V), and the shape and atoms relaxed, in the same magnetic order, the pressure changes by +4.33 and −3.97 GPa, which is a bulk modulus of 207 GPa. Each 1% of volume changes a by 0.35% and c by 0.30%.", "The integral of the spin density's size, which is 0.06 μB per atom, changes by −2.29% when squeezed and by +2.19% when stretched, so d ln m/d ln V is 1.12. The net moment changes by −0.003 and +0.003 μB per formula unit.", "The remaining notes are on the crystal's structure and ground state.", "The magnetic order is undecided, since the lowest states are too close to rank with confidence. DFT often gives a metal weak moments that the real one lacks, so this one's may not be real."]}, "run_times": {"this_property": ["r²SCAN relaxation in a fixed cell, 5 runs (8 atoms, 1,008 k-points, spin-polarised): from 12 s (1 step) to 22 s (3 steps) on 16 vCPUs (Intel Xeon), summing to 95 s."]}}